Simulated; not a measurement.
{"formula": "C40H24S2", "space_group": "P-1", "property": "orbital make-up of the electronic states", "method": {"name": "r²SCAN+rVV10, with Löwdin's projections of the states", "program": "our DFT code", "known_error": "In our tests on 61 crystals, our DFT code and VASP agreed within 0.05 eV on a centre and 1 point on a share nine times in ten, but another choice of orbitals often changes a share by 10 to 60% of itself, and typically moves a centre by 0.1 eV, or by 0.3 for an early metal's d and 0.7 for a metal's p."}, "notes": ["Our DFT code projects the states on free atoms' orbitals, made orthogonal by Löwdin's method, and our own script averages over energy, so counts and shares are approximate.", "A shell's centre is the mean energy of the middle 80% of its filled states, over all its element's atoms, and its marks are the means around their 10% and 90% points. Its count includes its share of the bonds, so a formally empty shell has one too.", "Energies are from the valence-band top, and states are counted down to −12 eV, or −17 for C 2p and S 3p. A shell may have gaps between its marks, so its centre is a mean and needn't be a level. Weight in a distant band can pull a mark far out, and the centre too.", "The shares of the highest filled and the lowest empty state are means over any states that are degenerate with them. Those within 0.3 eV can differ, since a flatter band nearby can outweigh that state.", "The rest of the states lies in shells that aren't named, such as most elements' outer s, or in no orbital, as between the atoms."], "caution": "The crystal's structure or ground state is in some doubt; see the notes after the results.", "values": {"filled_shells": {"C 2p": {"electrons_per_atom": 3.1, "centre_eV": -5.82, "lower_mark_eV": null, "upper_mark_eV": -1.6}, "H 1s": {"electrons_per_atom": 0.7, "centre_eV": -6.54, "lower_mark_eV": -10.2, "upper_mark_eV": -3.8}, "S 3p": {"electrons_per_atom": 3.9, "centre_eV": -4.22, "lower_mark_eV": -9.1, "upper_mark_eV": -1.6}}, "shares_within_0.3_eV_of_the_valence_band_top_percent": {"C 2p": 95, "S 3p": 3, "the rest": 2}, "shares_within_0.3_eV_of_the_conduction_band_bottom_percent": {"C 2p": 94, "S 3p": 3, "the rest": 3}, "shares_of_the_highest_filled_state_percent": {"C 2p": 96, "S 3p": 3, "the rest": 1}, "shares_of_the_lowest_empty_state_percent": {"C 2p": 94, "S 3p": 2, "H 1s": 1, "the rest": 3}}, "structure": {"cell": {"a": 7.283, "b": 8.545, "c": 11.755, "alpha": 71.64, "beta": 76.07, "gamma": 75.32}, "sites": [["C", "2i", 0.0239, 0.0229, 0.3015], ["C", "2i", 0.0288, 0.8994, 0.1512], ["C", "2i", 0.0571, 0.9698, 0.7981], ["C", "2i", 0.1711, 0.4204, 0.1469], ["C", "2i", 0.1723, 0.8874, 0.3262], ["C", "2i", 0.213, 0.5428, 0.5247], ["C", "2i", 0.2327, 0.3353, 0.2571], ["C", "2i", 0.2309, 0.4048, 0.6257], ["C", "2i", 0.2504, 0.3612, 0.0448], ["C", "2i", 0.2851, 0.8393, 0.4221], ["C", "2i", 0.2908, 0.6803, 0.5147], ["C", "2i", 0.32, 0.4083, 0.7171], ["C", "2i", 0.3732, 0.1889, 0.267], ["C", "2i", 0.3905, 0.2148, 0.0539], ["C", "2i", 0.3901, 0.9344, 0.4502], ["C", "2i", 0.388, 0.6819, 0.6054], ["C", "2i", 0.3972, 0.5463, 0.7087], ["C", "2i", 0.4357, 0.0962, 0.3853], ["C", "2i", 0.4509, 0.129, 0.1644], ["C", "2i", 0.4574, 0.8404, 0.5642], ["H", "2i", -0.004, 0.8732, 0.0749], ["H", "2i", 0.0246, 0.8867, 0.6455], ["H", "2i", 0.0599, 0.5328, 0.1417], ["H", "2i", 0.1411, 0.5434, 0.4539], ["H", "2i", 0.1743, 0.8714, 0.8307], ["H", "2i", 0.1692, 0.3811, 0.3367], ["H", "2i", 0.1761, 0.2944, 0.6335], ["H", "2i", 0.2031, 0.429, 0.9587], ["H", "2i", 0.3306, 0.3007, 0.7962], ["H", "2i", 0.4543, 0.1673, 0.975], ["H", "2i", 0.4419, 0.9864, 0.8278], ["H", "2i", 0.4651, 0.5448, 0.7815], ["S", "2i", 0.2083, 0.7677, 0.2253]], "relaxed_in": "r²SCAN+rVV10", "starting_structure": "a measured one from the Crystallography Open Database"}, "ground_state": {"method": "r²SCAN+rVV10", "program": "our DFT code", "energy_above_hull_meV_per_atom": 191, "magnetic_order": "none"}, "notes_on_the_results": {"notes": ["Part of C 2p lies far down, among the s bands, which pull its lower mark down to −12.1 eV, so that isn't given as a value.", "The remaining notes are on the crystal's structure and ground state.", "Its volume ends 5% smaller than in the measured structure from which it began. The calculation leaves out thermal and zero-point expansion.", "In our tests on crystals of molecules, so narrow a gap in r²SCAN+rVV10 was typically 25 to 40% narrower than HSE06's, which may itself be too narrow."]}, "run_times": {"this_property": ["Our DFT code, r²SCAN+rVV10 single point with density of states (66 atoms, 60 k-points, 280-point k-mesh for the density of states): 2.6 min on 16 vCPUs (AMD EPYC)."]}}